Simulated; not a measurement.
{"subject": "Diffusion of one Ni adatom on θ-TaN(0001), with a full layer of NH in the places of the next N", "series": ["Adatoms on θ-TaN(0001), with a full layer of NH in the places of the next N, in which the adatom changes"], "substrate": "The cell has Ta₄₈H₁₂N₄₈ and one adatom, in 10.15 × 10.15 Å at 120°, and is 26.4 Å high. The slab was cut from the bulk crystal, with 7 atomic layers, and Ta outermost on both sides before its top was covered. The lowest 3 are held at the bulk's places. Its lattice constants are r²SCAN+rVV10's. θ-TaN has the structure of WC, and isn't the usual hexagonal phase, ε. Barrier films are mostly cubic or amorphous. The full, ordered layer is an idealised ending. The clean slab was relaxed in each semilocal method, also from one random shake, which found nothing lower by over 0.02 eV.", "method": {"rev-vdW-DF2": "Plane-wave PAW in the DFT code, with a cutoff of 510 eV (the middle of a smooth one), 3 × 3 k-points centred on Γ, Gaussian smearing of 0.15 eV extrapolated to zero, and a dipole correction. Spin is collinear, with a free moment. Each site and saddle is converged to 0.03 eV/Å on DFT's own forces, and each saddle's DFT curvature along its path is negative or nearly zero, unless a doubt says otherwise. Forces had an SCF tolerance of 1e-6 eV an atom, which is looser than the default. Each energy had the default, and the program's search for lower electronic states. In a magnetic slab that search keeps the order of the slab's moments.", "r²SCAN+rVV10": "Converged in the same way in the same cell, with a cutoff of 510 eV. Its points began at rev-vdW-DF2's, and it had no search of its own for other sites or paths.", "RPBE": "Converged in the same way in the same cell, with a cutoff of 510 eV. Its points began at rev-vdW-DF2's, and it had no search of its own for other sites or paths.", "search": "The learned potential PET-OMat-S v1.0.0, corrected to this case's 13 rev-vdW-DF2 points, proposed the structures. From 6 unlike places it found 2 sites and traced 1 path between sites. Exchange with the surface's atoms isn't covered. Every energy here is DFT's, but which sites a saddle joins, and the stability of each point in other directions, rest on that corrected potential.", "left_out": "The energies have no zero-point or thermal part, and no spin–orbit coupling. The cell is neutral, and the surface has no defects but those named."}, "known_errors": ["Against 87 measured barriers on flat faces, mostly of metals, r²SCAN+rVV10's median error is 26% (0.08 eV), more often too high than too low, which misses our mark of 20%. Between cases that share an adatom or a substrate and differ by over 0.1 eV, it has the right order in 169 of 186 pairs, with a mean error of 47% of the mean difference. The measurements have errors too, and those of different laboratories sometimes differ severalfold. Only 9 of them aren't on metals (Ge(001), Si(001), TiO2(110), graphene), and there the median error is 31% (0.09 eV), or 26% in PBEsol.", "Against 26 measured adsorption energies of metal atoms, nearly all on metals, r²SCAN+rVV10's median error is 26% (0.53 eV; always guessing the measured median gives 15%), and it binds too strongly in 21. That misses our mark of 10%.", "A harder search from other starts, begun on another potential, was made for 19 random cases of this sort (4 slower ones, on the less symmetric faces above all, had not ended, and may do worse). It changed 1 of 18 barriers by over 0.03 eV (+0.12 eV), and 3 more had a value in only one of the searches. Rearranged structures are only met by chance, and it met one over 0.1 eV below the usual search's lowest in 4 of those cases. In one its lowest site was 0.1 eV (3%) lower.", "Thicker or wider slabs of this sort weren't tried with an adatom."], "meanings": "An adsorption energy is from the clean slab and the free atom, and is negative where the atom binds. A barrier for hopping is the highest saddle on the lowest route that was found from the adatom's lowest site to a copy of it, less that site's energy. A structure counts as rearranged, and not as a site, if an atom of the slab has left its place, or if the adatom lies over 2 Å below where it would touch the slab from above (by covalent radii). Hydrogen isn't counted in that height, and at a site the hydrogens may have turned, and one may have left its atom, by up to 4.2 Å.", "doubts": ["Some of these results are doubtful; see the notes after them."], "energies_eV": {"barrier for hopping, in the easiest direction": {"rev-vdW-DF2": 0.721, "r²SCAN+rVV10": 0.739, "RPBE": 0.584}, "adsorption energy": {"rev-vdW-DF2": -2.631, "r²SCAN+rVV10": -2.65, "RPBE": -1.728}, "adsorption energy in a structure with a surface bond to H opened": {"rev-vdW-DF2": -2.46, "r²SCAN+rVV10": -2.585, "RPBE": -1.648}}, "agreement_between_methods": ["The barrier for hopping spans 0.155 eV among these 3 methods, or 23% of their mean size.", "The adsorption energy spans 0.922 eV among these 3 methods, or 39% of their mean size.", "The adsorption energy in a structure with a surface bond to H opened spans 0.937 eV among these 3 methods, or 42% of their mean size.", "They agree on the sign of each energy that more than one of them gives."], "rates_per_second": {"about": "At 25, 100, 250 and 400 °C, for crossing one copy of that saddle from the site that its barrier counts from, by transition-state theory with no tunnelling or recrossing. Every method takes rev-vdW-DF2's prefactors, which treat the adatom alone, on a held slab, as a quantum harmonic oscillator. The prefactors haven't been checked against measurements, and an error of 0.1 eV in a barrier changes a rate 49-fold at 25 °C and 5.6-fold at 400 °C.", "hopping, in the easiest direction": {"prefactor": "1.1e13, 1.0e13, 1.0e13, 9.9e12 (from vibrations of 5.9, 7.6 and 7.6 THz at the site, and 5.4 and 6.5 THz across the saddle)", "rev-vdW-DF2": "6.9e0, 1.9e3, 1.1e6, 4.0e7", "r²SCAN+rVV10": "3.4e0, 1.1e3, 7.6e5, 2.9e7", "RPBE": "1.4e3, 1.3e5, 2.4e7, 4.2e8", "fastest_over_slowest": "4.2e2, 1.2e2, 31, 14"}}, "routes_in_rev-vdW-DF2": {"barrier for hopping, in the easiest direction": "Routes of this height span the whole plane. On the corrected potential one of them has 1 move, of 2.9 Å, and advances by (0.0, -2.9) Å."}, "sites_and_saddles_in_rev-vdW-DF2": {"lowest site": {"nearest_neighbours_A": "3 N at 1.89, 3 H at 2.33, 3 Ta at 2.61", "height_over_the_clean_slab's_outermost_atom_A": -0.26, "most_displaced_atom_of_the_slab": "H, by 0.63 Å", "adatom's_Bader_charge_e": 0.46, "adatom's_Hirshfeld_moment_muB": 0.68, "cell's_moment_muB": 1.6, "change_in_the_work_function_eV": -0.08, "atoms_around_the_adatom_A": "Ni 0.00 0.00 0.00; N -0.89 -1.54 -0.65; N 1.78 0.00 -0.65; N -0.89 1.54 -0.65; H -1.16 2.01 0.23; H 2.32 0.00 0.23; H -1.16 -2.01 0.23; Ta 0.86 -1.49 -1.97; Ta -1.72 0.00 -1.97; Ta 0.86 1.49 -1.97; H 1.71 -2.96 0.27; H -3.42 0.00 0.27; H 1.71 2.96 0.27; N 1.70 -2.95 -0.75; N -3.41 0.00 -0.75; N 1.70 2.95 -0.75; N -0.85 -1.46 -3.45; N -0.84 1.46 -3.45; N 1.69 0.00 -3.45; Ta -1.70 -2.95 -2.02; Ta 3.41 0.00 -2.02; Ta -1.70 2.95 -2.02"}, "saddle of the hop": {"energy_over_the_lowest_site_eV": 0.721, "nearest_neighbours_A": "2 N at 1.97, 2 H at 2.25, 1 N at 2.30, 1 H at 2.30, 1 Ta at 2.47", "height_over_the_clean_slab's_outermost_atom_A": 0.19, "most_displaced_atom_of_the_slab": "H, by 0.66 Å", "adatom's_Bader_charge_e": 0.46, "adatom's_Hirshfeld_moment_muB": 0.83, "cell's_moment_muB": 1.28, "change_in_the_work_function_eV": -0.12, "adatom's_rough_share_of_the_motion_along_the_path": 0.68, "atoms_around_the_adatom_A": "Ni 0.00 0.00 0.00; N 0.63 -1.52 -1.09; N 0.63 1.52 -1.09; H 0.87 -2.06 -0.24; H 0.86 2.06 -0.24; N -1.98 0.00 -1.16; H -2.30 0.00 -0.18; Ta -0.26 0.00 -2.45; H 3.13 0.00 -0.18; N 3.15 0.00 -1.20; H -1.96 -2.93 -0.18; H -1.96 2.94 -0.18; Ta 2.29 -1.45 -2.45; Ta 2.29 1.45 -2.45; N -1.96 -2.94 -1.20; N -1.96 2.94 -1.20; Ta -0.27 -2.93 -2.45; Ta -0.27 2.93 -2.45; Ta -2.78 -1.47 -2.45; Ta -2.78 1.48 -2.45"}, "other site 1": {"energy_over_the_lowest_site_eV": 0.707, "nearest_neighbours_A": "3 N at 2.05, 3 H at 2.26, 1 Ta at 2.44", "height_over_the_clean_slab's_outermost_atom_A": 0.16, "most_displaced_atom_of_the_slab": "H, by 0.56 Å", "adatom's_Bader_charge_e": 0.49, "adatom's_Hirshfeld_moment_muB": 0.86, "cell's_moment_muB": 1.33, "change_in_the_work_function_eV": -0.16, "atoms_around_the_adatom_A": "Ni 0.00 0.00 0.00; N 0.87 1.50 -1.09; N 0.87 -1.51 -1.09; N -1.74 0.00 -1.09; H 1.12 1.95 -0.20; H 1.12 -1.96 -0.20; H -2.25 0.00 -0.19; Ta 0.00 0.00 -2.44; H -1.70 -2.93 -0.16; H 3.39 0.00 -0.16; H -1.70 2.94 -0.16; N 3.40 0.00 -1.18; N -1.70 -2.94 -1.18; N -1.70 2.94 -1.18; Ta 2.54 1.45 -2.42; Ta 2.54 -1.45 -2.42; Ta -0.02 2.93 -2.42; Ta -0.02 -2.93 -2.42; Ta -2.53 1.48 -2.42; Ta -2.53 -1.48 -2.42"}, "structure with a surface bond to H opened": {"found": "Apart from the search, by a relaxation that began with the atom inside such a bond. Here one N–H bond has gone from 1.02 to 2.75 Å, with that H 1.50 Å from the adatom. Any other method relaxed this structure.", "nearest_neighbours_A": "1 H at 1.50, 1 N at 1.83, 2 N at 2.01, 2 H at 2.29, 1 Ta at 2.63, 1 Ta at 2.64, 1 Ta at 2.78", "height_over_the_clean_slab's_outermost_atom_A": -0.18, "most_displaced_atom_of_the_slab": "H, by 1.83 Å, with its neighbours 1 Ni at 1.50 Å", "adatom's_Hirshfeld_moment_muB": 0.0, "atoms_around_the_adatom_A": "Ni 0.00 0.00 0.00; H 0.22 -0.01 1.49; N 1.60 0.00 -0.89; N -1.07 -1.50 -0.78; N -1.07 1.51 -0.78; H -1.27 -1.89 0.15; H -1.27 1.90 0.15; Ta 0.65 -1.48 -2.08; Ta 0.65 1.48 -2.08; Ta -1.89 0.00 -2.04; H 1.49 -2.88 0.17; H 1.49 2.88 0.17; N 1.51 -2.94 -0.85; N 1.51 2.95 -0.85; H -3.58 0.00 0.20; N -3.58 0.00 -0.82; Ta 3.19 0.00 -2.05; N 1.48 0.00 -3.58; N -1.04 -1.47 -3.55; N -1.04 1.47 -3.55; Ta -1.90 -2.96 -2.10; Ta -1.90 2.96 -2.10"}}, "clean_surface": {"work_function_eV": {"rev-vdW-DF2": 3.18, "r²SCAN+rVV10": 2.89, "RPBE": 2.87}, "top_layer's_d_band_centre_from_the_Fermi_level_eV": {"rev-vdW-DF2": {"Ta": 2.07}}, "largest_Hirshfeld_moment_of_an_atom_muB": {"rev-vdW-DF2": 0.0, "r²SCAN+rVV10": 0.32, "RPBE": 0.0}}, "free_atom": {"moment_muB": {"rev-vdW-DF2": 2.0, "r²SCAN+rVV10": 2.0, "RPBE": 2.0}}, "notes_on_the_results": {"doubts": ["The search's lowest site opens no bond of the surface's caps. A separate start, with the atom inside one of the surface's bonds to H, ended with one N–H bond open, 0.17 eV higher in rev-vdW-DF2. That is only a local minimum, and other such structures, which can be far lower, weren't sought.", "For the free atom, the program warned in rev-vdW-DF2 that it couldn't confirm the electronic state as the lowest.", "For the clean slab, the program warned in r²SCAN+rVV10 that a lower magnetic order may exist.", "The clean slab is magnetic in r²SCAN+rVV10 (up to 0.32 μB on an atom), but not in rev-vdW-DF2 and RPBE. That magnetism may be an error of the functional, which its values then carry."]}, "run_times": ["r²SCAN+rVV10 relaxation of a clean slab (108 atoms): 7,607 s on 16 vCPUs (AMD EPYC).", "rev-vdW-DF2 relaxation of a clean slab, 2 runs (108 atoms): 105 to 492 s each on 16 vCPUs (AMD EPYC).", "search for sites and paths on the learned potential PET-OMat-S v1.0.0 (109 atoms): 87 s on 8 vCPUs (Intel Xeon).", "rev-vdW-DF2 single points that steer the search in the DFT code, 4 runs (109 atoms): 255 to 949 s each on 16 vCPUs (Intel Xeon, Intel Xeon 6975P-C).", "search for sites and paths on the learned potential PET-OMat-S v1.0.0, corrected to the DFT points so far, 3 runs (109 atoms): 90 to 289 s each on 8 vCPUs (AMD EPYC, Intel Xeon).", "rev-vdW-DF2 points that settle a minimum, and its search for lower states, in the DFT code, 2 runs (109 atoms): 637 to 1,060 s each on 16 vCPUs (AMD EPYC 9755, Intel Xeon).", "rev-vdW-DF2 points that settle a saddle, and its search for lower states, in the DFT code (109 atoms): 704 s on 16 vCPUs (AMD EPYC).", "rev-vdW-DF2 single point of a clean slab, with the search for lower states, in the DFT code (108 atoms): 520 s on 16 vCPUs (AMD EPYC).", "rev-vdW-DF2 states of a free atom in the DFT code (1 atoms): 324 s on 8 vCPUs (AMD EPYC).", "rev-vdW-DF2 points that settle a minimum, and its search for lower states, in the DFT code (109 atoms): 179 s on one H100.", "r²SCAN+rVV10 points that settle a minimum, and its search for lower states, in the DFT code (109 atoms): 290 s on one H100.", "RPBE relaxation of a clean slab, 2 runs (108 atoms): 105 to 1,161 s each on 16 vCPUs (AMD EPYC).", "RPBE points that settle a minimum, and its search for lower states, in the DFT code (109 atoms): 93 s on one H100.", "rev-vdW-DF2 single points for the adatom's vibrations in the DFT code, 2 runs (109 atoms): 1,061 to 1,438 s each on 16 vCPUs (Intel Xeon).", "r²SCAN+rVV10 single point of a clean slab, with the search for lower states, in the DFT code (108 atoms): 3,255 s on 16 vCPUs (AMD EPYC).", "r²SCAN+rVV10 states of a free atom in the DFT code (1 atoms): 150 s on 8 vCPUs (AMD EPYC).", "r²SCAN+rVV10 points that settle a minimum, and its search for lower states, in the DFT code (109 atoms): 2,392 s on 32 vCPUs (Intel Xeon).", "r²SCAN+rVV10 points that settle a saddle, and its search for lower states, in the DFT code (109 atoms): 6,167 s on 32 vCPUs (Intel Xeon).", "RPBE single point of a clean slab, with the search for lower states, in the DFT code (108 atoms): 1,010 s on 16 vCPUs (AMD EPYC).", "RPBE states of a free atom in the DFT code (1 atoms): 23 s on 8 vCPUs (AMD EPYC).", "RPBE points that settle a minimum, and its search for lower states, in the DFT code (109 atoms): 2,166 s on 16 vCPUs (Intel Xeon).", "RPBE points that settle a saddle, and its search for lower states, in the DFT code (109 atoms): 3,486 s on 16 vCPUs (Intel Xeon)."]}